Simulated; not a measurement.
{"formula": "AgAuTe4", "space_group": "P2/c", "property": "the optical frequencies, with the atoms that move in each", "method": {"name": "lattice dynamics at Γ, starting from the crystal as relaxed in r²SCAN+rVV10", "program": "our DFT code", "run_in": "r²SCAN+rVV10", "as_run": ["Our DFT code calculated the vibrations at Γ from displacements in r²SCAN+rVV10, for the relaxed crystal."], "in_general": "The harmonic frequencies at the zone centre of the primitive cell are calculated in the ground state's own method and magnetic order, for a metal or an insulator. They leave out the longitudinal shift, anharmonicity and the rest of the zone, so they can't show that a crystal is stable. Against 15 or more crystals' measurements, r²SCAN's and HSE06's highest frequency was typically 2 or 3% off, more if soft. Our DFT code gives the force constants, or VASP the forces on displaced atoms, from which our own scripts take them. The scripts impose the crystal's symmetry and the acoustic sum rule, and find the modes."}, "notes": ["Our DFT code calculated the vibrations at Γ from displacements in r²SCAN+rVV10, for the relaxed crystal."], "values": {"lowest_optical_vibration_at_Γ_in_cm⁻¹": 47, "highest_vibration_at_Γ_without_the_longitudinal_shift_in_cm⁻¹": 172}, "structure": {"cell": {"a": 8.928, "b": 4.51, "c": 10.204, "beta": 124.06}, "sites": [["Ag", "2e", 0, 0.0196, 0.25], ["Au", "2b", 0.5, 0.5, 0], ["Te", "4g", 0.2036, 0.4686, 0.2046], ["Te", "4g", 0.3071, 0.0992, 0.0453]], "relaxed_in": "r²SCAN+rVV10", "starting_structure": "a measured one from the Crystallography Open Database"}, "notes_on_the_results": {"notes": ["Optical vibrations at Γ in cm⁻¹, each with the element that has the largest share of its kinetic energy: 47 (76% Ag), 47 (89% Te), 48 (49% Te), 51 (50% Te), 52 (76% Ag), 55 (51% Ag), 56 (37% Ag), 61 (72% Te), 61 (99% Te), 64 (49% Te), 66 (63% Au), 74 (45% Te), 74 (64% Te), 90 (79% Te), 92 (83% Te), 99 (66% Te), 101 (78% Te), 102 (98% Te), 113 (95% Te), 120 (97% Te), 123 (98% Te), 130 (100% Te), 133 (97% Te), 144 (65% Te), 145 (96% Te), 151 (96% Te), 152 (64% Te), 155 (51% Ag), 157 (100% Te), 160 (57% Te), 165 (57% Te), 172 (53% Au), 172 (52% Au).", "Each element's frequency in cm⁻¹, if one of its atoms moved in every primitive cell, all in step, with the other atoms held, as a root mean square over sites and directions: Ag 88, Au 108 and Te 112. The root mean square of all the frequencies at Γ, with the three acoustic ones as zero, is 108 cm⁻¹."]}, "run_times": {"this_calculation": ["Our DFT code, r²SCAN+rVV10 finite-difference Γ-point phonons with their ground state (12 atoms, 270 k-points): 11 min on 16 vCPUs (AMD EPYC)."]}}